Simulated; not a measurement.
{"formula": "CaMn2P2", "space_group": "I4/mmm", "property": "dielectric response", "method": {"name": "r²SCAN+U (U = 1.7 eV on Mn) finite displacements for the vibrations and the Born charges, by forces and Berry phases, and HSE06 perturbation theory for the electronic permittivity, at 0 K, in its magnetic order", "program": "dft", "known_error": "In our tests of this method on magnetic insulators in which HSE06 gave a value, most of them with a U, the electronic permittivity was typically 5% from the measured one (12 crystals, whose mean errors reached 10%), and the static one typically 7% (15, many measured at room temperature, whose mean errors reached 21%)."}, "notes": ["The indices and the reflectance, at normal incidence, hold well below the gap and above the vibrations, and the polarisability is by Clausius and Mossotti's relation. A single permittivity is a mean over directions, and the single index and the reflectance follow from the mean electronic permittivity. The principal indices are listed lowest first, and the birefringence is their spread.", "Tensors have x along a and y in the plane of a and b, and a Born tensor is that of the atom at its site's listed position, with a row for each direction of the field.", "The listed frequencies are harmonic, at Γ and transverse, with each degenerate set given once. Stability away from Γ wasn't calculated.", "The remaining notes are on the crystal's structure and ground state.", "r²SCAN can choose the wrong magnetic order, or give one to a crystal that really has none."], "caution": "Some of these results are doubtful; see the notes after them.", "values": {"static_permittivity": 46.8, "electronic_permittivity": 10.6, "ionic_permittivity": 36.2, "refractive_index": 3.25, "principal_refractive_indices": [3.218, 3.218, 3.321], "birefringence": 0.103, "reflectance_below_the_gap": 0.281, "electronic_polarisability_Å3_per_formula_unit": 17.8, "static_permittivity_tensor": [[56.6, 0, 0], [0, 56.6, 0], [0, 0, 27.2]], "electronic_permittivity_tensor": [[10.4, 0, 0], [0, 10.4, 0], [0, 0, 11.0]], "born_charges_e": [{"site": "Ca", "mean": 3.22, "tensor": [[2.98, 0, 0], [0, 2.98, 0], [0, 0, 3.72]]}, {"site": "Mn", "mean": 1.07, "tensor": [[1.44, 0, 0], [0, 1.44, 0], [0, 0, 0.34]]}, {"site": "P", "mean": -2.68, "tensor": [[-2.92, 0, 0], [0, -2.92, 0], [0, 0, -2.2]]}], "infrared_active_frequencies_cm-1": [56, 128, 273, 304], "permittivity_that_each_adds": [28.2, 5.09, 2.63, 0.29], "other_optical_frequencies_cm-1": [153, 173, 284, 292], "highest_polar_longitudinal_frequency_cm-1": 327}, "structure": {"cell": {"a": 3.898, "c": 12.03}, "sites": [["Ca", "2a", 0, 0, 0], ["Mn", "4d", 0, 0.5, 0.25], ["P", "4e", 0, 0, 0.3664]], "relaxed_in": "r²SCAN", "starting_structure": "a calculated one from the Open Quantum Materials Database"}, "ground_state": {"method": "r²SCAN", "program": "dft", "energy_above_hull_meV_per_atom": 68, "magnetic_order": "antiferromagnetic"}, "notes_on_the_results": {"notes": ["Those differ slightly, which adds to the error of any difference between the runs, and can by itself fail a check.", "In r²SCAN the gap is under 0.3 eV, so the crystal was relaxed again in r²SCAN+U, with a U of 1.7 eV on Mn. These results are for that crystal, and the structure that is given is the one from which it began. The new cell is 7.2% larger, and its gap on the k-mesh is 0.60 eV.", "Perturbation theory here doesn't take r²SCAN with spin, so the electronic permittivity is HSE06's, on the same structure. The field's first k-mesh was too coarse, so HSE06's response is from a finer one.", "Of the 36.2 that the ions add to the mean permittivity, 28.2 comes from the vibration at 56 cm⁻¹ (kinetic energy 81% Ca and 13% Mn) and 5.09 from that at 128 cm⁻¹ (80% Ca and 13% P). The polar vibrations' mean frequency, weighted by what each adds and taken over inverse squares, is 62 cm⁻¹.", "The lowest optical vibration's kinetic energy is 81% Ca and 13% Mn, and the highest one's 58% P and 41% Mn.", "Where the gap without exact exchange is narrow or closed, as it is here, HSE06's electronic permittivity can be far off.", "The structure's symmetry forbids piezoelectricity.", "For comparison, the crystal was relaxed again and calculated wholly in PBEsol, with a U of 3.9 eV on Mn. Against the new cell's, its volume there is 1.9% smaller. Its gap on the k-mesh is then 0.36 eV. That gives a mean electronic permittivity of 13.52 and a static one of 42.9, with the lowest vibration at 66 cm⁻¹. That relaxation, and any run in PBEsol with phonons or Berry phases, count in this record's times, but not in its values.", "The remaining notes are on the crystal's structure and ground state.", "The crystal lies 68 meV per atom above another structure of this formula, one from the Materials Project in space group P-3m1.", "Calculated moments can open a gap as narrow as this crystal's in one that is really a metal, as r²SCAN's do in TaSe₂, though a real gap may also be wider."]}, "run_times": {"this_property": ["r²SCAN+U single point, 3 runs (5 atoms, spin-polarised): from 7 s (100 k-points) to 24 s (512 k-points) on 4 vCPUs, summing to 48 s.", "r²SCAN+U relaxation (5 atoms, 243 k-points, spin-polarised, 5 steps): 9 s on 4 vCPUs (AMD EPYC).", "r²SCAN+U single point with band energies, 3 runs (5 atoms, 400 k-points, spin-polarised): from 7 s (bands at 16 k-points) to 28 s (bands at 128 k-points) on 4 vCPUs (AMD EPYC), summing to 53 s.", "r²SCAN+U finite-difference Γ-point phonons with their ground state, 2 runs (5 atoms, spin-polarised): 48 s (243 k-points) and 2.1 min (972 k-points) on 16 vCPUs (AMD EPYC).", "r²SCAN+U single point with Berry-phase polarisation, 5 runs (5 atoms, 10×10×10 k-mesh, spin-polarised): 27 to 70 s each on 4 vCPUs, summing to 4.3 min.", "r²SCAN+U single point with Berry-phase polarisation, 3 runs (5 atoms, 10×10×10 k-mesh, spin-polarised): 16 to 25 s each on 16 vCPUs (AMD EPYC), summing to 62 s.", "HSE06 single point (5 atoms, 100 k-points, spin-polarised): 17 s on 16 vCPUs (AMD EPYC).", "HSE06 DFPT permittivity and Born charges with their ground state (5 atoms, 100 k-points, spin-polarised): 7.6 min on 16 vCPUs (AMD EPYC).", "PBEsol+U single point, 8 runs (5 atoms, spin-polarised): from 3 s (75 k-points, light settings) to 17 s (400 k-points) on 4 vCPUs, summing to 64 s.", "PBEsol+U search for the lowest filling of the orbitals, 2 runs (5 atoms, 32 k-points, spin-polarised, light settings): 3 to 4 s each on 4 vCPUs (AMD EPYC).", "PBEsol+U single point with band energies, 4 runs (5 atoms, 400 k-points, spin-polarised): from 10 s (bands at 27 k-points) to 17 s (bands at 128 k-points) on 4 vCPUs (Intel Xeon), summing to 53 s.", "HSE06 DFPT permittivity and Born charges with their ground state (5 atoms, 432 k-points, further k-points of its own for the field's response, spin-polarised): 6.0 min on 32 vCPUs (Intel Xeon).", "PBEsol+U relaxation (5 atoms, 200 k-points, spin-polarised, 6 steps): 17 s on 4 vCPUs (Intel Xeon).", "PBEsol+U DFPT Γ-point phonons, permittivity and Born charges with their ground state (5 atoms, 243 k-points, 576-point k-mesh for the density and further k-points of its own for the field's response, spin-polarised): 34 s on 16 vCPUs (AMD EPYC).", "PBEsol+U DFPT Γ-point phonons with their ground state (5 atoms, 972 k-points, spin-polarised): 37 s on 16 vCPUs (AMD EPYC).", "Together these used 7.2 vCPU-hours."]}}